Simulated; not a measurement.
{"formula": "BaSnSi3O9", "space_group": "P-6c2", "property": "refractive index and optical absorption", "method": {"name": "r²SCAN by independent particles, moved to HSE06's gap, without excitons, local fields, phonons or spin–orbit coupling", "program": "dft", "known_error": "In our tests on 54 crystals with direct gaps over 1.2 eV, it missed the refractive index measured below the gap by 3% on average, while Abbe numbers were about a quarter too high, and absorption near the edge was often only half the measured."}, "notes": ["The remaining notes are on the crystal's structure and ground state.", "The gap in r²SCAN is typically 20 to 30% too narrow, by our tests."], "values": {"refractive_index_at_long_wavelengths": 1.63, "electronic_permittivity": 2.66, "refractive_index_at_589_nm": 1.64, "refractive_index_at_589_nm_by_polarisation": {"across c": 1.65, "along c": 1.63}, "birefringence_at_long_wavelengths": 0.017, "birefringence_at_589_nm": 0.017, "abbe_number": 70, "onset_of_direct_absorption_at_1_per_μm_eV": 6.94, "onset_above_band_gap_eV": 1.14, "onset_of_direct_absorption_at_10_per_μm_eV": 7.52, "direct_absorption_at_589_nm_per_μm": 0, "efficiency_of_an_ideal_solar_cell_0.5_μm_thick_by_direct_absorption_percent": 0.0}, "measured": ["Measured: refractive index 1.685 (pabstite, at 589 nm, in the basal plane).", "Measured: refractive index 1.674 (pabstite, at 589 nm, along c)."], "structure": {"cell": {"a": 6.753, "c": 9.888}, "sites": [["Ba", "2a", 0, 0, 0], ["Sn", "2c", "1/3", "2/3", 0], ["Si", "6k", 0.4479, 0.0503, 0.25], ["O", "6k", 0.4174, 0.2774, 0.25], ["O", "12l", 0.0873, 0.41, 0.1144]], "relaxed_in": "r²SCAN", "starting_structure": "a measured one from the Crystallography Open Database"}, "ground_state": {"method": "r²SCAN", "program": "dft", "energy_above_hull_meV_per_atom": 0, "magnetic_order": "none"}, "notes_on_the_results": {"notes": ["Every transition is moved up by 1.16 eV, which makes the least direct gap 6.02 eV, as in HSE06. The band gap in HSE06 is 5.80 eV, and without phonons nothing is absorbed between the two.", "The transition across r²SCAN's least direct gap, at Γ, is forbidden or nearly so: its Kane energy 2|p|²/m is under 0.01 eV. The first transition at that point whose mean Kane energy is 1 eV or more lies 1.11 eV higher.", "Direct absorption that is under 1 per μm, but can still matter in a thick piece, begins at the least direct gap of 6.02 eV.", "Some polarisation reaches 1 per μm at 6.39 eV, and at 7.12 eV all of them do, a spread of 0.73 eV. By axis, it is first reached at 7.12 eV across c and 6.39 eV along c.", "Up to 13 eV, the mean ε₂, smoothed, has peaks of 2.7 at 10.4 eV, 3.0 at 12.1 eV and 3.0 at 12.7 eV.", "The onsets share the error of HSE06's gap. In our tests on crystals other than halides to which it gave 4 to 6 eV, HSE06 missed 14 measured band gaps by 0.4 eV on average, nearly always too narrow, and 28 edges of absorption by as much, either way."]}, "run_times": {"this_property": ["HSE06 single point with band energies (28 atoms, 18 k-points, bands at 1 k-point): 60 s on 16 vCPUs (Intel Xeon).", "r²SCAN single point with independent-particle optics, 2 runs (28 atoms, 48 k-points): 39 s (1 k-point for the optics, 63 empty bands) and 15 min (94 empty bands) on 4 vCPUs.", "Together these used 80 vCPU-minutes."]}}